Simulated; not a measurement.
{"formula": "FeNi4Ir2", "space_group": "C2/m", "property": "Bader charges", "method": {"name": "r²SCAN, with Bader's analysis of the density", "program": "our DFT code", "known_error": "In our tests on over 100 crystals, our DFT code's and VASP's mean charges of an element differed by 0.01 e in the median, and by about 0.3 e at most, in perchlorates, where our DFT code's match a calculation with all the electrons."}, "notes": ["A Bader charge is not an oxidation state: in a salt it's usually smaller, and in an alloy it also counts how the atoms share the space.", "Our own script averages the atoms' charges, and gives any maximum of the density on a bond between two like atoms of a non-metal or metalloid to those atoms.", "Electrons between the atoms, as in an electride, count as an atom's unless the density has a maximum there.", "The values leave out spin–orbit coupling.", "The remaining notes are on the crystal's structure and ground state.", "r²SCAN puts the magnetic metals Cr, Fe and Co too low in energy beside many of their compounds, so one that has been made can seem unstable, most of all where that element is among its competing phases.", "r²SCAN can give a metal moments that are too large, or that the real one lacks, and can choose the wrong order."], "values": {"mean_charges_e": {"Fe": 0.72, "Ni": 0.11, "Ir": -0.58}, "mean_basin_volumes_Å3": {"Fe": 9.4, "Ni": 10.5, "Ir": 16.3}}, "structure": {"cell": {"a": 8.074, "b": 3.64, "c": 5.772, "beta": 98.37}, "sites": [["Fe", "2a", 0, 0, 0], ["Ni", "4i", 0.142, 0, 0.4322], ["Ni", "4i", 0.4309, 0, 0.2939], ["Ir", "4i", 0.2859, 0, 0.8455]], "relaxed_in": "r²SCAN", "starting_structure": "a calculated one from the Alexandria database"}, "ground_state": {"method": "r²SCAN", "program": "our DFT code", "energy_above_hull_meV_per_atom": 61, "magnetic_order": "ferromagnetic"}, "run_times": {"this_property": ["Our DFT code, r²SCAN single point with Bader charges (7 atoms, 1,280 k-points, spin-polarised): 65 s on 16 vCPUs (AMD EPYC)."]}}